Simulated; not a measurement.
{"formula": "BP", "space_group": "F-43m", "property": "dielectric response", "method": {"name": "r²SCAN perturbation theory, at 0 K", "program": "dft", "known_error": "In our tests against measurements, in r²SCAN, electronic permittivities of main-group and closed-shell compounds were typically 4% too high (65 crystals), and static ones under 20 were 4% off (85, mostly measured at room temperature)."}, "notes": ["In our tests on crystals that have gaps under 1.5 eV and no Pb or Bi, the electronic permittivity was up to 40% off.", "The indices and the reflectance, at normal incidence, hold well below the gap and above the vibrations, and the polarisability is by Clausius and Mossotti's relation.", "The listed frequencies are harmonic, at Γ and transverse, with each degenerate set given once. Stability away from Γ wasn't calculated.", "The static permittivity is for a cell that keeps its shape, so it leaves out any part from a piezoelectric strain.", "The remaining notes are on the crystal's structure and ground state.", "The gap in r²SCAN is typically 20 to 30% too narrow, by our tests."], "structure": {"cell": {"a": 4.537}, "sites": [["B", "4a", 0, 0, 0], ["P", "4c", 0.25, 0.25, 0.25]], "relaxed_in": "r²SCAN", "starting_structure": "a measured one from the Crystallography Open Database"}, "values": {"static_permittivity": 8.83, "electronic_permittivity": 8.74, "ionic_permittivity": 0.08, "refractive_index": 2.96, "principal_refractive_indices": [2.957, 2.957, 2.957], "birefringence": 0.0, "reflectance_below_the_gap": 0.245, "electronic_polarisability_Å3_per_formula_unit": 4.02, "static_permittivity_tensor": [[8.83, 0, 0], [0, 8.83, 0], [0, 0, 8.83]], "electronic_permittivity_tensor": [[8.74, 0, 0], [0, 8.74, 0], [0, 0, 8.74]], "born_charges_e": [{"site": "B", "mean": -0.46}, {"site": "P", "mean": 0.46}], "infrared_active_frequencies_cm-1": [819], "permittivity_that_each_adds": [0.08], "other_optical_frequencies_cm-1": [], "highest_polar_longitudinal_frequency_cm-1": 823}, "measured": ["The measured highest Raman-active phonon that isn't an LO mode is 794 cm⁻¹, at 300 K, by Raman scattering (Solozhenko et al., arXiv:1505.05714, 2015).", "The measured refractive index is 2.98 ± 0.05, for light of 778 nm, from Brewster's angle, on a single crystal (Mahat et al., Physical Review Materials, 2021).", "A measured frequency includes anharmonicity, which a harmonic one leaves out, and a mode that the measurement doesn't see can lie higher.", "An index that is measured with visible or near-infrared light lies above its long-wavelength limit, and the more so the nearer the light is to the gap.", "Measured: electronic permittivity 8.6 (zincblende).", "Measured: highest zone-centre phonon 794 cm⁻¹ (zinc blende, 300 K, Raman scattering).", "Measured: refractive index 3.32 (at 488 nm, 298 K, Brewster angle).", "Measured: refractive index 3.3 (at 496 nm, 298 K, Brewster angle).", "Measured: static permittivity 11.", "Measured: static permittivity 11 (cubic, 298 K).", "Measured: zone-centre LO phonon 829 cm⁻¹ (zincblende).", "Measured: zone-centre LO phonon 827 cm⁻¹ (zincblende, Raman)."], "ground_state": {"method": "r²SCAN", "program": "dft", "energy_above_hull_meV_per_atom": 0, "magnetic_order": "none"}, "notes_on_the_results": {"notes": ["The ions' part of the static permittivity comes from the vibration at 819 cm⁻¹, whose kinetic energy is 74% B and 26% P."]}, "run_times": {"this_property": ["r²SCAN DFPT Γ-point phonons, permittivity and Born charges with their ground state (2 atoms, 7×7×7 k-mesh, 8×8×8 k-mesh for the field's response in a reduced basis): 10 s on 4 vCPUs (Intel Xeon)."]}}